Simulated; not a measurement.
{"formula": "GaAlF6", "space_group": "R-3", "property": "point defect", "of": {"defect": "interstitial F"}, "method": {"name": "r²SCAN supercell at one k-point, searched from several starting structures in PBEsol, relaxed in VASP, given its energies by single points in our DFT code, corrected for its size, and set against HSE06's band edges", "program": "VASP 6.6.1 for the supercells' structures, with our DFT code for their energies, our DFT code for the band edges and the permittivity, and pydefect 0.10.1 for the correction", "known_error": "This sort of defect wasn't checked systematically, but donors' levels deeper than 0.1 eV were 0.4 eV from measured ones on average, and anion vacancies' 0.6 eV; formation energies were 0.5 eV off for Schottky and Frenkel pairs, nearly all in halides, and a like calculation of neutral oxygen vacancies was 0.8 eV off. All those tests but the oxygen vacancies' had VASP's energies for the supercells, and not our DFT code's. The cells weren't relaxed again in our DFT code, which would usually change the energies only slightly. A capture's relaxation and emission peak are more sensitive to that."}, "notes": ["Charges from +1 to −1 were calculated, in a supercell of 64 atoms whose images lie 9.8 Å apart. There, at one mean-value k-point, away from Γ, VASP relaxed nine defect structures with PBEsol, and then, with r²SCAN, the best at each charge that the defect held. A relaxation stops, often at its first step in the second functional, once it is predicted to gain under 4 meV more in the first or 8 meV in the second, and that gain is counted. One that runs out of steps may have up to 50 meV left. The size correction (after Kumagai and Oba) uses a static permittivity of 5.2 to 5.7 by axis.", "The remaining notes are on the crystal's structure and ground state.", "The gap of a halide in r²SCAN is typically 25 to 35% too narrow, by our tests."], "caution": "Some of these results are doubtful; see the notes after them.", "structure": {"cell": {"a": 4.903, "c": 12.792}, "sites": [["Ga", "3a", 0, 0, 0], ["Al", "3b", 0, 0, 0.5], ["F", "18f", 0.0082, 0.3986, 0.2481]], "relaxed_in": "r²SCAN", "starting_structure": "a calculated one from the Alexandria database"}, "values": {"host_band_gap_eV": 8.92, "stable_charges": [1, 0, -1], "transition_levels": [{"charges": "+1/0", "above_valence_band_eV": 1.49, "below_conduction_band_eV": 7.44}, {"charges": "0/-1", "above_valence_band_eV": 4.2, "below_conduction_band_eV": 4.72}], "formation_energy_with_fermi_level_at_valence_band_top_eV": {"+1": 1.15, "0": 2.64, "-1": 6.84}, "formation_energy_with_fermi_level_in_mid_gap_eV": 2.38, "growth_for_these_energies": {"favours_the_defect": "most", "chemical_potentials_from_elements_at_0_K_eV": {"F": -1.09}, "in_equilibrium_with": ["F₂ gas at 1000 K and 1 bar"]}, "opposite_growth": {"chemical_potentials_from_elements_at_0_K_eV": {"F": -3.87}, "in_equilibrium_with": ["elemental Ga", "solid GaF₃ from the Materials Project"], "adds_to_formation_energy_eV": 2.78}, "unpaired_electrons": {"+1": 0, "0": 1, "-1": 0}, "capture_of_a_carrier": {"charge_before": 0, "captures": "electron", "zero_phonon_line_eV": 4.72, "relaxation_energy_eV": 3.09, "mean_phonon_energy_meV": null, "huang_rhys_factor": null, "classical_barrier_to_nonradiative_capture_eV": null, "emission_peak_if_radiative_eV": 1.63, "emission_width_at_300_K_eV": 1.05}}, "ground_state": {"method": "r²SCAN", "program": "our DFT code", "energy_above_hull_meV_per_atom": 4, "magnetic_order": "none"}, "notes_on_the_results": {"notes": ["Aligned by the mean electrostatic potential, HSE06's valence-band top lies 1.15 eV below r²SCAN's, and its conduction-band bottom 0.36 eV above r²SCAN's, whose gap is 7.41 eV with the supercell's settings. Unless it is said below, a deep level stays put while those edges move, so its depth changes by that edge's shift.", "The formation energies and levels are from single points in our DFT code with r²SCAN, at the same k-point, on the structures that VASP relaxed: the perfect cell's and the defect's at charges of +1, 0 and −1. The elements' energies are our DFT code's too, as the chemical potentials are. The structures, the spins, the orbitals that decide which states count and the relaxation that follows a capture are VASP's. So are r²SCAN's own gap and band edges above, and the energy by which the perfect crystal traps a carrier, which therefore compares only roughly with the energies here.", "At a charge of −1, it has 1 Al at 1.86 Å, 1 Ga at 1.97 Å and 2 F at 2.19 to 2.22 Å, and one F atom has moved 0.8 Å away from it. At a charge of 0, with one unpaired electron and 75% of the atoms' spin on one F, it has 3 F at 2.01 to 2.43 Å. At a charge of +1, it has 2 F at 1.69 to 1.73 Å.", "These energies put the crystal 4 meV per atom above its competing phases of other formulas, which is within the functional's error, so it is taken as level with them, which narrows the chemical potentials' range or fixes them. From its element at 0 K, whatever else that would form, it costs 1.09 eV less.", "At a charge of 0 the defect can capture an electron from the conduction-band bottom, which frees 4.72 eV. The atoms then move, and give 3.09 eV to phonons, so the emission peaks at 1.63 eV. Of that relaxation, 0.75 eV is the correction for the cell's size, mostly for the ions' polarisation beyond it. The motion and its forces are only those within the cell. By the forces that set off that motion, the phonons' mean energy is 44 meV, and so the Huang–Rhys factor is 70. That makes the band 0.87 eV wide at half its height in the cold, and 1.05 eV at 300 K. The two states' parabolas cross 0.21 eV up, which is the classical barrier to capture without light. Any error in HSE06's gap passes into these energies. The atoms' path between the two charges isn't known, so the phonons' energy, the Huang–Rhys factor and the barrier can't be trusted. The electron is taken from its band's edge, though by this method it first traps itself in this crystal, by 0.82 eV, which would lower the zero-phonon line by as much. In our tests in GaN, this method's emission peaks were 0.15 to 0.9 eV too low.", "F₂ is taken as no richer than at 1000 K and 1 bar, and all else is at 0 K. With the Fermi level less than 2.08 eV below the conduction-band bottom its energy is below zero, so it would form until it had pushed the Fermi level back.", "By this method, the last hole at a charge of +1 is bound hardly more deeply, if at all, than one that traps itself in the perfect crystal, which gains 1.74 eV with its self-interaction avoided. So it may belong or pass to the host, and that charge may not be stable. Each charge's spin was chosen at a k-point that splits degenerate levels, and in PBEsol unless another came close there, so a higher one may be the true one. Only its likeliest places were calculated, so a lower one may have been missed. Only the nearest neighbours are listed, so longer bonds may be left out. HSE06 often makes so wide a gap too narrow, by a few tenths of an eV or, in the widest, by over 2 eV, so levels may lie further from one edge or both than is given, and one just inside the true gap may be missed. The edges' error also passes into the formation energies of charged states, and of those with a shallow or localised carrier."]}, "run_times": {"this_property": ["Our DFT code, r²SCAN single point (8 atoms, 100 k-points): 5 s on 4 vCPUs (AMD EPYC).", "Our DFT code, HSE06 single point with band energies (8 atoms, 4×4×4 k-mesh, bands at 1 k-point): 15 s on 16 vCPUs (AMD EPYC).", "Our DFT code, r²SCAN single point with band energies (8 atoms, 6×6×6 k-mesh, bands at 4 k-points): 6 s on 4 vCPUs (AMD EPYC).", "Our DFT code, r²SCAN DFPT Γ-point phonons, permittivity and Born charges with their ground state (8 atoms, 100 k-points, further k-points of its own for the field's response): 11 s on 16 vCPUs (AMD EPYC).", "pydefect, finite-size charge corrections, 11 runs: 2 s each on 4 vCPUs (Intel Xeon), summing to 22 s.", "Our DFT code, r²SCAN single point, 4 runs (1 k-point): from 11 s (64 atoms) to 61 s (65 atoms, spin-polarised) on 4 vCPUs (Intel Xeon), summing to 2.4 min.", "Its runs, timed or not, include those on the perfect crystal, and any on an element, but not those behind its hull of competing phases."]}}